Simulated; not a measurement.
{"formula": "Cr4TiTe8", "space_group": "P-3m1", "property": "magnetic moments under pressure", "method": {"name": "r²SCAN+rVV10, from cells of slightly less and more volume with the shape and atoms relaxed, at 0 K", "program": "dft", "known_error": "In our tests of r²SCAN on three strongly magnetic metals, the net moment's fall with pressure was within 12% of the measured one in two of them, but three times too small in YFe₂, and in 29 crystals whose d ln m/d ln V was 1 or more, another meta-GGA found no magnetic order in half, and typically differed by a factor of two in the rest."}, "notes": ["The values leave out spin–orbit coupling.", "The remaining notes are on the crystal's structure and ground state.", "r²SCAN+rVV10 can give a metal moments that are too large, or that the real one lacks, and can choose the wrong order."], "structure": {"cell": {"a": 7.975, "c": 5.99}, "sites": [["Cr", "1a", 0, 0, 0], ["Cr", "3e", 0.5, 0, 0], ["Ti", "1b", 0, 0, 0.5], ["Te", "2d", "1/3", "2/3", 0.2437], ["Te", "6i", 0.1679, 0.8321, 0.7526]], "relaxed_in": "r²SCAN+rVV10", "starting_structure": "a calculated one, made by putting other elements into a structure from the Materials Project or the Crystallography Open Database and relaxing it with the learned potential PET-OMat"}, "values": {"log_moment_slope_with_log_volume": 0.53, "hydrostatic_bulk_modulus_GPa": 48.9}, "ground_state": {"method": "r²SCAN+rVV10", "program": "dft", "energy_above_hull_meV_per_atom": 15, "magnetic_order": "ferromagnetic"}, "notes_on_the_results": {"notes": ["With 2% less and more volume (steps of 0.02 in ln V), and the shape and atoms relaxed, in the same magnetic order, the pressure changes by +1.03 and −0.93 GPa, which is a bulk modulus of 48.9 GPa. Each 1% of volume changes a by 0.24% and c by 0.52%.", "The integral of the spin density's size, which is 1.20 μB per atom, changes by −1.06% when squeezed and by +1.07% when stretched, so d ln m/d ln V is 0.53. The net moment changes by −0.033 and +0.023 μB per formula unit."]}, "run_times": {"this_property": ["r²SCAN+rVV10 relaxation in a fixed cell, 5 runs (13 atoms, 432 k-points, spin-polarised): from 33 s (2 steps) to 74 s (4 steps) on 16 vCPUs, summing to 3.7 min."]}}